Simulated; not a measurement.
{"formula": "Tl2HgMnCl6", "space_group": "C2/m", "property": "magnetic ordering temperature, exchange couplings and magnons", "method": {"name": "r²SCAN+U+rVV10 (U = 1.7 eV on Mn) fit to collinear orders' energies, with a classical Monte Carlo", "program": "The DFT code and UppASD 6.0.2", "known_error": "On oxides and fluorides with a U it was mostly too low, and came within a quarter of the measured ordering temperature for 7 of 9 in our first test but only 1 of 11 in a second, where it gave 0.1 to 2 times the measured one, and it was far too high for a ferromagnetic iodide."}, "notes": ["The couplings are from the energies of collinear orders, with the relaxed crystal held. 14 runs were made, in cells of up to 40 atoms. The k-meshes have 36 to 75 points.", "The magnons are from linear spin-wave theory without anisotropy.", "The Curie–Weiss temperature is much rougher than an ordering temperature, and can have the wrong sign where couplings compete.", "A coupling's neighbours are the number of such pairs that an atom of its first site has, on average.", "With the same couplings, quantum spins S would have mean-field and Curie–Weiss temperatures (S + 1)/S times as large as these classical ones.", "With a U the couplings and magnons may still be too strong. Classical spins order too low, which can hide that in the temperature.", "The values leave out spin–orbit coupling.", "The remaining notes are on the crystal's structure and ground state.", "In our tests on five chlorides and bromides, the gap in r²SCAN with a U was up to 1.5 eV too narrow.", "r²SCAN+U+rVV10 can choose the wrong magnetic order, or give one to a crystal that really has none."], "caution": "Some of these results are doubtful; see the notes after them.", "structure": {"cell": {"a": 12.231, "b": 7.146, "c": 7.4, "beta": 126}, "sites": [["Tl", "4i", 0.2473, 0, 0.7354], ["Hg", "2a", 0, 0, 0], ["Mn", "2d", 0, 0.5, 0.5], ["Cl", "4i", 0.2534, 0, 0.1747], ["Cl", "8j", 0.0434, 0.2562, 0.306]], "relaxed_in": "r²SCAN+U+rVV10 (U = 1.7 eV on Mn)", "starting_structure": "a calculated one from the Open Quantum Materials Database"}, "values": {"neel_temperature_K": 30, "mean_field_temperature_K": 47, "curie_weiss_temperature_K": -89, "model_keeps_the_order": true, "magnon_bandwidth_meV": 7.8, "fastest_magnon_speed_km_per_s": 5.8, "slowest_magnon_speed_km_per_s": 1.5, "mean_spins_with_what_they_induce_μB": {"Mn": 5.0}, "chief_couplings": [{"pair": "Mn–Mn", "distance_Å": 7.08, "neighbours": 4, "spins": "opposed", "J_meV": -2.15}, {"pair": "Mn–Mn", "distance_Å": 7.15, "neighbours": 2, "spins": "parallel", "J_meV": -1.85}, {"pair": "Mn–Mn", "distance_Å": 7.19, "neighbours": 4, "spins": "opposed", "J_meV": -2.25}, {"pair": "Mn–Mn", "distance_Å": 7.4, "neighbours": 2, "spins": "parallel", "J_meV": -1.29}, {"pair": "Mn–Mn", "distance_Å": 9.9, "neighbours": 2, "spins": "parallel", "J_meV": 0.47}]}, "ground_state": {"method": "r²SCAN+U+rVV10", "program": "dft", "energy_above_hull_meV_per_atom": 31, "magnetic_order": "antiferromagnetic"}, "notes_on_the_results": {"notes": ["They are fitted to E = −Σ J e·e over pairs of unit vectors, so a positive J favours parallel spins. There are 5 couplings, out to 9.9 Å, which take in those of longer bonds. The fit misses the energies by 0.02 meV per spin, where those energies span 18 meV per spin.", "All of one atom's couplings add up to: Mn +12.2 meV. In such a sum each counts as positive where it favours this order. In the model, parallel spins lie 18 meV per spin above this order, with the structure held.", "In the model this order is stable against every small turn, so no spiral, canting or other order lies lower.", "Couplings that oppose this order cancel 34% of those that favour it. The Monte Carlo's figure is sensitive to errors in that share."]}, "run_times": {"this_property": ["r²SCAN+U+rVV10 single point, 12 runs (spin-polarised): from 60 s (20 atoms, 64 k-points) to 4.5 min (40 atoms, 36 k-points) on 4 vCPUs (Intel Xeon), summing to 22 min.", "r²SCAN+U+rVV10 single point, 2 runs (40 atoms, 36 k-points, spin-polarised): 79 to 92 s each on 16 vCPUs (Intel Xeon).", "UppASD, classical Heisenberg Monte Carlo temperature scan with the model's ground state and spin waves (2 spins and 14 couplings per cell, supercells of some thousands of spins): 19 s on 16 vCPUs (AMD EPYC).", "Together these used 2.3 vCPU-hours."]}}